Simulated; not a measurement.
{"formula": "KFePdF6", "space_group": "P312", "property": "band gap", "method": {"name": "HSE06, without phonons or spin–orbit coupling", "program": "dft", "known_error": "In our tests on 44 magnetic insulators of 3d metals, HSE06 missed the measured gap, mostly an edge of absorption, by 0.7 eV on average, and was usually too wide."}, "notes": ["HSE06's band edges were sought on its k-mesh, at points where the ground state's bands lie at or near their edges, and where its own levels pointed to a narrower gap. So a place that symmetry doesn't fix is usually taken from those bands, and is only rough.", "Excitations within a partly filled d shell can absorb light far below this gap.", "Coordinates of k are in the reciprocal axes of the conventional cell.", "The remaining notes are on the crystal's structure and ground state.", "r²SCAN+U can choose the wrong magnetic order, or give one to a crystal that really has none."], "caution": "The crystal's structure or ground state is in some doubt; see the notes after the results.", "values": {"band_gap_eV": 4.14, "gap_type": "direct", "valence_top_at": "near k = (0, 0, 0.25)", "conduction_bottom_at": "near k = (0, 0, 0.25)", "least_direct_gap_eV": 4.14, "sizes_of_the_largest_moments_within_atomic_spheres_μB": {"Fe": 4.13, "Pd": 1.47}}, "structure": {"cell": {"a": 5.547, "c": 5.535}, "sites": [["K", "1a", 0, 0, 0], ["Fe", "1d", "1/3", "2/3", 0.5], ["Pd", "1f", "2/3", "1/3", 0.5], ["F", "6l", 0.0311, 0.3856, 0.3046]], "relaxed_in": "r²SCAN+U (U = 2.5 eV on Fe)", "starting_structure": "a calculated one from the Alexandria database"}, "ground_state": {"method": "r²SCAN+U", "program": "dft", "energy_above_hull_meV_per_atom": 35, "band_gap_eV": 2.37, "magnetic_order": "ferrimagnetic", "kind_of_order_is_decided_in_this_method": false}, "notes_on_the_results": {"notes": ["Both edges belong to the minority spin.", "The conduction bands are as low at Γ, to within 0.01 eV.", "The remaining notes are on the crystal's structure and ground state.", "The magnetic order is undecided, since the lowest states are too close to rank with confidence."]}, "run_times": {"this_property": ["HSE06 single point with band energies (9 atoms, 4×4×4 k-mesh, bands at 3 k-points, spin-polarised): 58 s on 16 vCPUs (Intel Xeon)."]}}